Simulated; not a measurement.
{"material": "Li in Ti", "family": "solutes and basal stacking faults in ruthenium and titanium", "design": {"metal": "Ti", "solute": "Li"}, "subject": "A solute's effect on the basal stacking fault I₂ of an hcp metal", "method": "The DFT code: r²SCAN with PAW at 420 eV and Gaussian smearing of 0.2 eV, extrapolated to none. Periodic stacks of six basal layers of four atoms, with and without the intrinsic fault I₂, have their atoms relaxed in a fixed cell, on a mesh of 17×17×6 k-points in Ru and 15×15×6 in Ti. A solute's volume comes from the stress in a crystal of 96 atoms, which the learned potential PET-OMat (for Ru) or PET-MAD (for Ti) relaxes first. V, Cr, Mn, Fe and Co are given a starting spin. If that potential finds that a rattle lowers any stack with the solute, all four start from its rattled minima, on a coarser mesh.", "check_against_measurements": {"summary": "No measured slope was found for any hcp metal, so the checks are on others. Five solutes' slopes in Cu and Ag were off by 60% of their size, and the ratio between two pure fcc metals' faults by about 30%. A sixth slope, of Mg in Al (Kritzinger 1967), whose measured change is within its own error, was missed by 36 mJ/m² for each at.%. The one hcp metal with a measured fault, Co, came out with the wrong sign (−75 mJ/m², against 27, Korner 1983), and so isn't offered.", "properties": {"slope of the stacking-fault energy": {"bar": "unchecked", "least_change_taken_as_resolved": "20 mJ/m² per at.%"}}}, "limits": "All is at 0 K. The solute takes the place of a metal atom and lies at random, so it doesn't gather at the fault, and whether it would dissolve or precipitate isn't tested. Each solute has six images of itself two bond lengths away in its layer, with their spins parallel, and the slope is that between 0 and 4.2 at.%. A solute with spin starts from one state in each cell, and no lower one is sought.", "values": [{"property": "volume that one dissolved atom adds", "value": -1.914, "unit": "Å³"}, {"property": "stacking-fault energy of the pure metal", "value": 349.498, "unit": "mJ/m²"}, {"property": "slope of the stacking-fault energy", "value": -0.38, "unit": "mJ/m² per at.%"}], "report": "Ti is hcp here, with a = 2.935 Å, c = 4.637 Å and a bulk modulus of 118 GPa.\nIn the grain, Li (in place of one Ti, 12 neighbours at 2.87–2.94 Å and the next at 4.13) changes the volume by -1.91 Å³, or -11% of one Ti atom's. The learned potential PET-MAD relaxed that cell, and r²SCAN relaxed it further.\nAt 0 K, the intrinsic stacking fault of pure Ti costs 349.5 mJ/m². With Li as a quarter of the first, second or third layer from the fault, it costs 366.2, 318.6 or 358.9. Their mean, 347.9, stands for a random solution of 4.2 at.%, at that solution's own volume, so each at.% changes the fault's energy by -0.38 mJ/m².", "cells": [{"cell": "clean grain", "k_mesh": [5, 5, 4], "energy_eV": -240419.26746947475, "stress_GPa": [[-0.0823, -0.0, 0.0], [-0.0, -0.0823, 0.0], [0.0, 0.0, -0.0944]], "total_site_moment_bohr_magnetons": 0.0, "start_made_by": "the ideal lattice", "start_angstrom": {"symbols": ["Ti", "Ti", "Ti", "Ti", "Ti", "Ti", "Ti", "Ti", "Ti", "Ti", "Ti", "Ti", "Ti", "Ti", "Ti", "Ti", "Ti", "Ti", "Ti", "Ti", "Ti", "Ti", "Ti", "Ti", "Ti", "Ti", "Ti", "Ti", "Ti", "Ti", "Ti", "Ti", "Ti", "Ti", "Ti", "Ti", "Ti", "Ti", "Ti", "Ti", "Ti", "Ti", "Ti", "Ti", "Ti", "Ti", "Ti", "Ti", "Ti", "Ti", "Ti", "Ti", "Ti", "Ti", "Ti", "Ti", "Ti", "Ti", "Ti", "Ti", "Ti", "Ti", "Ti", "Ti", "Ti", "Ti", "Ti", "Ti", "Ti", "Ti", "Ti", "Ti", "Ti", "Ti", "Ti", "Ti", "Ti", "Ti", "Ti", "Ti", "Ti", "Ti", "Ti", "Ti", "Ti", "Ti", "Ti", "Ti", "Ti", "Ti", "Ti", "Ti", "Ti", "Ti", "Ti", "Ti"], "cell": [[11.7404, 0.0, 0.0], [-5.8702, 10.167485, 0.0], [0.0, 0.0, 13.9107]], "positions": [[0.0, 0.0, 0.0], [0.0, 1.694581, 2.31845], [0.0, 0.0, 4.6369], [0.0, 1.694581, 6.95535], [0.0, 0.0, 9.2738], [0.0, 1.694581, 11.59225], [-1.46755, 2.541871, 0.0], [-1.46755, 4.236452, 2.31845], [-1.46755, 2.541871, 4.6369], [-1.46755, 4.236452, 6.95535], [-1.46755, 2.541871, 9.2738], [-1.46755, 4.236452, 11.59225], [-2.9351, 5.083742, 0.0], [-2.9351, 6.778323, 2.31845], [-2.9351, 5.083742, 4.6369], [-2.9351, 6.778323, 6.95535], [-2.9351, 5.083742, 9.2738], [-2.9351, 6.778323, 11.59225], [-4.40265, 7.625613, 0.0], [-4.40265, 9.320194, 2.31845], [-4.40265, 7.625613, 4.6369], [-4.40265, 9.320194, 6.95535], [-4.40265, 7.625613, 9.2738], [-4.40265, 9.320194, 11.59225], [2.9351, 0.0, 0.0], [2.9351, 1.694581, 2.31845], [2.9351, 0.0, 4.6369], [2.9351, 1.694581, 6.95535], [2.9351, 0.0, 9.2738], [2.9351, 1.694581, 11.59225], [1.46755, 2.541871, 0.0], [1.46755, 4.236452, 2.31845], [1.46755, 2.541871, 4.6369], [1.46755, 4.236452, 6.95535], [1.46755, 2.541871, 9.2738], [1.46755, 4.236452, 11.59225], [0.0, 5.083742, 0.0], [0.0, 6.778323, 2.31845], [0.0, 5.083742, 4.6369], [0.0, 6.778323, 6.95535], [0.0, 5.083742, 9.2738], [0.0, 6.778323, 11.59225], [-1.46755, 7.625613, 0.0], [-1.46755, 9.320194, 2.31845], [-1.46755, 7.625613, 4.6369], [-1.46755, 9.320194, 6.95535], [-1.46755, 7.625613, 9.2738], [-1.46755, 9.320194, 11.59225], [5.8702, 0.0, 0.0], [5.8702, 1.694581, 2.31845], [5.8702, 0.0, 4.6369], [5.8702, 1.694581, 6.95535], [5.8702, 0.0, 9.2738], [5.8702, 1.694581, 11.59225], [4.40265, 2.541871, 0.0], [4.40265, 4.236452, 2.31845], [4.40265, 2.541871, 4.6369], [4.40265, 4.236452, 6.95535], [4.40265, 2.541871, 9.2738], [4.40265, 4.236452, 11.59225], [2.9351, 5.083742, 0.0], [2.9351, 6.778323, 2.31845], [2.9351, 5.083742, 4.6369], [2.9351, 6.778323, 6.95535], [2.9351, 5.083742, 9.2738], [2.9351, 6.778323, 11.59225], [1.46755, 7.625613, 0.0], [1.46755, 9.320194, 2.31845], [1.46755, 7.625613, 4.6369], [1.46755, 9.320194, 6.95535], [1.46755, 7.625613, 9.2738], [1.46755, 9.320194, 11.59225], [8.8053, 0.0, 0.0], [8.8053, 1.694581, 2.31845], [8.8053, 0.0, 4.6369], [8.8053, 1.694581, 6.95535], [8.8053, 0.0, 9.2738], [8.8053, 1.694581, 11.59225], [7.33775, 2.541871, 0.0], [7.33775, 4.236452, 2.31845], [7.33775, 2.541871, 4.6369], [7.33775, 4.236452, 6.95535], [7.33775, 2.541871, 9.2738], [7.33775, 4.236452, 11.59225], [5.8702, 5.083742, 0.0], [5.8702, 6.778323, 2.31845], [5.8702, 5.083742, 4.6369], [5.8702, 6.778323, 6.95535], [5.8702, 5.083742, 9.2738], [5.8702, 6.778323, 11.59225], [4.40265, 7.625613, 0.0], [4.40265, 9.320194, 2.31845], [4.40265, 7.625613, 4.6369], [4.40265, 9.320194, 6.95535], [4.40265, 7.625613, 9.2738], [4.40265, 9.320194, 11.59225]]}, "relaxed_by_dft_angstrom": {"symbols": ["Ti", "Ti", "Ti", "Ti", "Ti", "Ti", "Ti", "Ti", "Ti", "Ti", "Ti", "Ti", "Ti", "Ti", "Ti", "Ti", "Ti", "Ti", "Ti", "Ti", "Ti", "Ti", "Ti", "Ti", "Ti", "Ti", "Ti", "Ti", "Ti", "Ti", "Ti", "Ti", "Ti", "Ti", "Ti", "Ti", "Ti", "Ti", "Ti", "Ti", "Ti", "Ti", "Ti", "Ti", "Ti", "Ti", "Ti", "Ti", "Ti", "Ti", "Ti", "Ti", "Ti", "Ti", "Ti", "Ti", "Ti", "Ti", "Ti", "Ti", "Ti", "Ti", "Ti", "Ti", "Ti", "Ti", "Ti", "Ti", "Ti", "Ti", "Ti", "Ti", "Ti", "Ti", "Ti", "Ti", "Ti", "Ti", "Ti", "Ti", "Ti", "Ti", "Ti", "Ti", "Ti", "Ti", "Ti", "Ti", "Ti", "Ti", "Ti", "Ti", "Ti", "Ti", "Ti", "Ti"], "cell": [[11.7404, 0.0, 0.0], [-5.8702, 10.167485, 0.0], [0.0, 0.0, 13.9107]], "positions": [[-0.0, -0.0, -0.0], [0.0, 1.694581, 2.31845], [-0.0, -0.0, 4.6369], [0.0, 1.694581, 6.95535], [-0.0, -0.0, 9.2738], [0.0, 1.694581, 11.59225], [-1.46755, 2.541871, -0.0], [-1.46755, 4.236452, 2.31845], [-1.46755, 2.541871, 4.6369], [-1.46755, 4.236452, 6.95535], [-1.46755, 2.541871, 9.2738], [-1.46755, 4.236452, 11.59225], [-2.9351, 5.083742, -0.0], [-2.9351, 6.778323, 2.31845], [-2.9351, 5.083742, 4.6369], [-2.9351, 6.778323, 6.95535], [-2.9351, 5.083742, 9.2738], [-2.9351, 6.778323, 11.59225], [-4.40265, 7.625613, -0.0], [-4.40265, 9.320194, 2.31845], [-4.40265, 7.625613, 4.6369], [-4.40265, 9.320194, 6.95535], [-4.40265, 7.625613, 9.2738], [-4.40265, 9.320194, 11.59225], [2.9351, -0.0, -0.0], [2.9351, 1.694581, 2.31845], [2.9351, -0.0, 4.6369], [2.9351, 1.694581, 6.95535], [2.9351, -0.0, 9.2738], [2.9351, 1.694581, 11.59225], [1.46755, 2.541871, -0.0], [1.46755, 4.236452, 2.31845], [1.46755, 2.541871, 4.6369], [1.46755, 4.236452, 6.95535], [1.46755, 2.541871, 9.2738], [1.46755, 4.236452, 11.59225], [-0.0, 5.083742, -0.0], [-0.0, 6.778323, 2.31845], [-0.0, 5.083742, 4.6369], [-0.0, 6.778323, 6.95535], [-0.0, 5.083742, 9.2738], [-0.0, 6.778323, 11.59225], [-1.46755, 7.625613, -0.0], [-1.46755, 9.320194, 2.31845], [-1.46755, 7.625613, 4.6369], [-1.46755, 9.320194, 6.95535], [-1.46755, 7.625613, 9.2738], [-1.46755, 9.320194, 11.59225], [5.8702, -0.0, -0.0], [5.8702, 1.694581, 2.31845], [5.8702, -0.0, 4.6369], [5.8702, 1.694581, 6.95535], [5.8702, -0.0, 9.2738], [5.8702, 1.694581, 11.59225], [4.40265, 2.541871, -0.0], [4.40265, 4.236452, 2.31845], [4.40265, 2.541871, 4.6369], [4.40265, 4.236452, 6.95535], [4.40265, 2.541871, 9.2738], [4.40265, 4.236452, 11.59225], [2.9351, 5.083742, -0.0], [2.9351, 6.778323, 2.31845], [2.9351, 5.083742, 4.6369], [2.9351, 6.778323, 6.95535], [2.9351, 5.083742, 9.2738], [2.9351, 6.778323, 11.59225], [1.46755, 7.625613, -0.0], [1.46755, 9.320194, 2.31845], [1.46755, 7.625613, 4.6369], [1.46755, 9.320194, 6.95535], [1.46755, 7.625613, 9.2738], [1.46755, 9.320194, 11.59225], [8.8053, -0.0, -0.0], [8.8053, 1.694581, 2.31845], [8.8053, -0.0, 4.6369], [8.8053, 1.694581, 6.95535], [8.8053, -0.0, 9.2738], [8.8053, 1.694581, 11.59225], [7.33775, 2.541871, -0.0], [7.33775, 4.236452, 2.31845], [7.33775, 2.541871, 4.6369], [7.33775, 4.236452, 6.95535], [7.33775, 2.541871, 9.2738], [7.33775, 4.236452, 11.59225], [5.8702, 5.083742, -0.0], [5.8702, 6.778323, 2.31845], [5.8702, 5.083742, 4.6369], [5.8702, 6.778323, 6.95535], [5.8702, 5.083742, 9.2738], [5.8702, 6.778323, 11.59225], [4.40265, 7.625613, -0.0], [4.40265, 9.320194, 2.31845], [4.40265, 7.625613, 4.6369], [4.40265, 9.320194, 6.95535], [4.40265, 7.625613, 9.2738], [4.40265, 9.320194, 11.59225]]}}, {"cell": "grain with one Li", "site": "in place of one Ti, 12 neighbours at 2.87–2.94 Å and the next at 4.13", "energy_from_the_grain_eV": 0.0, "k_mesh": [5, 5, 4], "energy_eV": -238119.04991889154, "stress_GPa": [[0.0501, -0.0, -0.0], [-0.0, 0.0501, -0.0], [-0.0, -0.0, 0.0471]], "total_site_moment_bohr_magnetons": 0.0, "start_made_by": "relaxation in the learned potential PET-MAD", "start_angstrom": {"symbols": ["Li", "Ti", "Ti", "Ti", "Ti", "Ti", "Ti", "Ti", "Ti", "Ti", "Ti", "Ti", "Ti", "Ti", "Ti", "Ti", "Ti", "Ti", "Ti", "Ti", "Ti", "Ti", "Ti", "Ti", "Ti", "Ti", "Ti", "Ti", "Ti", "Ti", "Ti", "Ti", "Ti", "Ti", "Ti", "Ti", "Ti", "Ti", "Ti", "Ti", "Ti", "Ti", "Ti", "Ti", "Ti", "Ti", "Ti", "Ti", "Ti", "Ti", "Ti", "Ti", "Ti", "Ti", "Ti", "Ti", "Ti", "Ti", "Ti", "Ti", "Ti", "Ti", "Ti", "Ti", "Ti", "Ti", "Ti", "Ti", "Ti", "Ti", "Ti", "Ti", "Ti", "Ti", "Ti", "Ti", "Ti", "Ti", "Ti", "Ti", "Ti", "Ti", "Ti", "Ti", "Ti", "Ti", "Ti", "Ti", "Ti", "Ti", "Ti", "Ti", "Ti", "Ti", "Ti", "Ti"], "cell": [[11.7404, 0.0, 0.0], [-5.8702, 10.167485, 0.0], [0.0, 0.0, 13.9107]], "positions": [[0.000944, 0.003896, 0.004883], [0.000944, 1.700712, 2.323506], [0.000944, 0.003896, 4.595956], [0.000944, 1.689623, 6.960233], [0.000944, 0.003896, 9.32451], [0.000944, 1.700712, 11.59696], [-1.49834, 2.528449, 0.004883], [-1.467438, 4.237583, 2.319203], [-1.463309, 2.546151, 4.642473], [-1.463601, 4.240533, 6.960233], [-1.463309, 2.546151, 9.277993], [-1.467438, 4.237583, 11.601263], [-2.932904, 5.088361, 0.004883], [-2.936967, 6.782881, 2.319203], [-2.934662, 5.087347, 4.640332], [-2.932493, 6.784729, 6.960233], [-2.934662, 5.087347, 9.280134], [-2.936967, 6.782881, 11.601263], [-4.432571, 7.610686, 0.004883], [-4.39977, 9.322973, 2.323506], [-4.399725, 7.632173, 4.642473], [-4.409374, 9.328518, 6.960233], [-4.399725, 7.632173, 9.277993], [-4.39977, 9.322973, 11.59696], [2.936913, 0.040038, 0.004883], [2.929261, 1.694561, 2.325969], [2.934728, 0.000849, 4.642473], [2.939795, 1.700643, 6.960233], [2.934728, 0.000849, 9.277993], [2.929261, 1.694561, 11.594497], [1.500229, 2.528449, 0.004883], [1.469326, 4.237583, 2.319203], [1.465197, 2.546151, 4.642473], [1.465489, 4.240533, 6.960233], [1.465197, 2.546151, 9.277993], [1.469326, 4.237583, 11.601263], [0.000944, 5.073136, 0.004883], [0.000944, 6.782219, 2.313088], [0.000944, 5.09087, 4.638404], [0.000944, 6.782219, 6.960233], [0.000944, 5.09087, 9.282062], [0.000944, 6.782219, 11.607378], [-1.479166, 7.636761, 0.004883], [-1.468585, 9.326194, 2.319203], [-1.463807, 7.627894, 4.638404], [-1.467948, 9.321396, 6.960233], [-1.463807, 7.627894, 9.282062], [-1.468585, 9.326194, 11.601263], [5.871144, 0.00245, 0.004883], [5.871144, 1.695687, 2.319087], [5.871144, 0.00448, 4.640332], [5.871144, 1.698481, 6.960233], [5.871144, 0.00448, 9.280134], [5.871144, 1.695687, 11.601379], [4.397224, 2.542089, 0.004883], [4.401178, 4.241743, 2.319087], [4.404698, 2.546405, 4.640783], [4.403598, 4.240346, 6.960233], [4.404698, 2.546405, 9.279684], [4.401178, 4.241743, 11.601379], [2.934792, 5.088361, 0.004883], [2.938855, 6.782881, 2.319203], [2.93655, 5.087347, 4.640332], [2.934382, 6.784729, 6.960233], [2.93655, 5.087347, 9.280134], [2.938855, 6.782881, 11.601263], [1.481054, 7.636761, 0.004883], [1.470473, 9.326194, 2.319203], [1.465696, 7.627894, 4.638404], [1.469836, 9.321396, 6.960233], [1.465696, 7.627894, 9.282062], [1.470473, 9.326194, 11.601263], [8.805375, 0.040038, 0.004883], [8.813027, 1.694561, 2.325969], [8.80756, 0.000849, 4.642473], [8.802493, 1.700643, 6.960233], [8.80756, 0.000849, 9.277993], [8.813027, 1.694561, 11.594497], [7.345065, 2.542089, 0.004883], [7.34111, 4.241743, 2.319087], [7.33759, 2.546405, 4.640783], [7.338691, 4.240346, 6.960233], [7.33759, 2.546405, 9.279684], [7.34111, 4.241743, 11.601379], [5.871144, 5.094995, 0.004883], [5.871144, 6.790052, 2.325969], [5.871144, 5.086364, 4.640783], [5.871144, 6.777888, 6.960233], [5.871144, 5.086364, 9.279684], [5.871144, 6.790052, 11.594497], [4.434459, 7.610686, 0.004883], [4.401659, 9.322973, 2.323506], [4.401614, 7.632173, 4.642473], [4.411262, 9.328518, 6.960233], [4.401614, 7.632173, 9.277993], [4.401659, 9.322973, 11.59696]]}, "relaxed_by_dft_angstrom": {"symbols": ["Li", "Ti", "Ti", "Ti", "Ti", "Ti", "Ti", "Ti", "Ti", "Ti", "Ti", "Ti", "Ti", "Ti", "Ti", "Ti", "Ti", "Ti", "Ti", "Ti", "Ti", "Ti", "Ti", "Ti", "Ti", "Ti", "Ti", "Ti", "Ti", "Ti", "Ti", "Ti", "Ti", "Ti", "Ti", "Ti", "Ti", "Ti", "Ti", "Ti", "Ti", "Ti", "Ti", "Ti", "Ti", "Ti", "Ti", "Ti", "Ti", "Ti", "Ti", "Ti", "Ti", "Ti", "Ti", "Ti", "Ti", "Ti", "Ti", "Ti", "Ti", "Ti", "Ti", "Ti", "Ti", "Ti", "Ti", "Ti", "Ti", "Ti", "Ti", "Ti", "Ti", "Ti", "Ti", "Ti", "Ti", "Ti", "Ti", "Ti", "Ti", "Ti", "Ti", "Ti", "Ti", "Ti", "Ti", "Ti", "Ti", "Ti", "Ti", "Ti", "Ti", "Ti", "Ti", "Ti"], "cell": [[11.7404, 0.0, 0.0], [-5.8702, 10.167485, 0.0], [0.0, 0.0, 13.9107]], "positions": [[0.000944, 0.003896, 0.004883], [0.000944, 1.711962, 2.312789], [0.000944, 0.003896, 4.564871], [0.000944, 1.676544, 6.960233], [0.000944, 0.003896, 9.355595], [0.000944, 1.711962, 11.607677], [-1.498423, 2.530257, 0.004883], [-1.468344, 4.237218, 2.322822], [-1.456992, 2.543131, 4.646313], [-1.460798, 4.241592, 6.960233], [-1.456992, 2.543131, 9.274153], [-1.468344, 4.237218, 11.597644], [-2.933616, 5.08795, 0.004883], [-2.937736, 6.782279, 2.322822], [-2.936657, 5.086195, 4.643368], [-2.930175, 6.786627, 6.960233], [-2.936657, 5.086195, 9.277098], [-2.937736, 6.782279, 11.597644], [-4.431047, 7.60971, 0.004883], [-4.390028, 9.317348, 2.312789], [-4.399183, 7.639154, 4.646313], [-4.4207, 9.335057, 6.960233], [-4.399183, 7.639154, 9.274153], [-4.390028, 9.317348, 11.607677], [2.938521, 0.039206, 0.004883], [2.942056, 1.701948, 2.347759], [2.928954, -0.003111, 4.646313], [2.943985, 1.703062, 6.960233], [2.928954, -0.003111, 9.274153], [2.942056, 1.701948, 11.572707], [1.500311, 2.530257, 0.004883], [1.470232, 4.237218, 2.322822], [1.45888, 2.543131, 4.646313], [1.462686, 4.241592, 6.960233], [1.45888, 2.543131, 9.274153], [1.470232, 4.237218, 11.597644], [0.000944, 5.067218, 0.004883], [0.000944, 6.782219, 2.305679], [0.000944, 5.095284, 4.635455], [0.000944, 6.782219, 6.960233], [0.000944, 5.095284, 9.285011], [0.000944, 6.782219, 11.614787], [-1.48429, 7.63972, 0.004883], [-1.468447, 9.327161, 2.322822], [-1.459985, 7.625687, 4.635455], [-1.468432, 9.318439, 6.960233], [-1.459985, 7.625687, 9.285011], [-1.468447, 9.327161, 11.597644], [5.871144, 0.003273, 0.004883], [5.871144, 1.702655, 2.323387], [5.871144, 0.006784, 4.643368], [5.871144, 1.697887, 6.960233], [5.871144, 0.006784, 9.277098], [5.871144, 1.702655, 11.597079], [4.403368, 2.545637, 0.004883], [4.407212, 4.238259, 2.323387], [4.403942, 2.545968, 4.643342], [4.403083, 4.240643, 6.960233], [4.403942, 2.545968, 9.277124], [4.407212, 4.238259, 11.597079], [2.935505, 5.08795, 0.004883], [2.939624, 6.782279, 2.322822], [2.938545, 5.086195, 4.643368], [2.932063, 6.786627, 6.960233], [2.938545, 5.086195, 9.277098], [2.939624, 6.782279, 11.597644], [1.486178, 7.63972, 0.004883], [1.470336, 9.327161, 2.322822], [1.461873, 7.625687, 4.635455], [1.47032, 9.318439, 6.960233], [1.461873, 7.625687, 9.285011], [1.470336, 9.327161, 11.597644], [8.803768, 0.039206, 0.004883], [8.800232, 1.701948, 2.347759], [8.813335, -0.003111, 4.646313], [8.798303, 1.703062, 6.960233], [8.813335, -0.003111, 9.274153], [8.800232, 1.701948, 11.572707], [7.338921, 2.545637, 0.004883], [7.335076, 4.238259, 2.323387], [7.338346, 2.545968, 4.643342], [7.339205, 4.240643, 6.960233], [7.338346, 2.545968, 9.277124], [7.335076, 4.238259, 11.597079], [5.871144, 5.0879, 0.004883], [5.871144, 6.775278, 2.347759], [5.871144, 5.087237, 4.643342], [5.871144, 6.77305, 6.960233], [5.871144, 5.087237, 9.277124], [5.871144, 6.775278, 11.572707], [4.432935, 7.60971, 0.004883], [4.391916, 9.317348, 2.312789], [4.401071, 7.639154, 4.646313], [4.422588, 9.335057, 6.960233], [4.401071, 7.639154, 9.274153], [4.391916, 9.317348, 11.607677]]}}, {"cell": "close-packed stack, pure, with no fault", "k_mesh": [15, 15, 6], "energy_eV": -60104.81700104462, "stress_GPa": [[-0.0911, -0.0, 0.0], [-0.0, -0.0911, 0.0], [0.0, 0.0, -0.0926]], "total_site_moment_bohr_magnetons": 0.0, "start_made_by": "the ideal lattice", "start_angstrom": {"symbols": ["Ti", "Ti", "Ti", "Ti", "Ti", "Ti", "Ti", "Ti", "Ti", "Ti", "Ti", "Ti", "Ti", "Ti", "Ti", "Ti", "Ti", "Ti", "Ti", "Ti", "Ti", "Ti", "Ti", "Ti"], "cell": [[5.87, 0.0, 0.0], [2.935, 5.083569, 0.0], [0.0, 0.0, 13.911]], "positions": [[0.0, 0.0, 0.0], [7.3375, 4.236308, 2.3185], [1.4675, 2.541785, 0.0], [5.87, 1.694523, 2.3185], [2.935, 0.0, 0.0], [4.4025, 4.236308, 2.3185], [4.4025, 2.541785, 0.0], [2.935, 1.694523, 2.3185], [0.0, 0.0, 4.637], [7.3375, 4.236308, 6.9555], [1.4675, 2.541785, 4.637], [5.87, 1.694523, 6.9555], [2.935, 0.0, 4.637], [4.4025, 4.236308, 6.9555], [4.4025, 2.541785, 4.637], [2.935, 1.694523, 6.9555], [0.0, 0.0, 9.274], [7.3375, 4.236308, 11.5925], [1.4675, 2.541785, 9.274], [5.87, 1.694523, 11.5925], [2.935, 0.0, 9.274], [4.4025, 4.236308, 11.5925], [4.4025, 2.541785, 9.274], [2.935, 1.694523, 11.5925]]}, "relaxed_by_dft_angstrom": {"symbols": ["Ti", "Ti", "Ti", "Ti", "Ti", "Ti", "Ti", "Ti", "Ti", "Ti", "Ti", "Ti", "Ti", "Ti", "Ti", "Ti", "Ti", "Ti", "Ti", "Ti", "Ti", "Ti", "Ti", "Ti"], "cell": [[5.87, 0.0, 0.0], [2.935, 5.083569, 0.0], [0.0, 0.0, 13.911]], "positions": [[-0.0, 0.0, 0.0], [7.3375, 4.236308, 2.3185], [1.4675, 2.541785, 0.0], [5.87, 1.694523, 2.3185], [2.935, 0.0, 0.0], [4.4025, 4.236308, 2.3185], [4.4025, 2.541785, 0.0], [2.935, 1.694523, 2.3185], [-0.0, 0.0, 4.637], [7.3375, 4.236308, 6.9555], [1.4675, 2.541785, 4.637], [5.87, 1.694523, 6.9555], [2.935, 0.0, 4.637], [4.4025, 4.236308, 6.9555], [4.4025, 2.541785, 4.637], [2.935, 1.694523, 6.9555], [-0.0, 0.0, 9.274], [7.3375, 4.236308, 11.5925], [1.4675, 2.541785, 9.274], [5.87, 1.694523, 11.5925], [2.935, 0.0, 9.274], [4.4025, 4.236308, 11.5925], [4.4025, 2.541785, 9.274], [2.935, 1.694523, 11.5925]]}}, {"cell": "close-packed stack, pure, with a fault", "k_mesh": [15, 15, 6], "energy_eV": -60104.166062664975, "stress_GPa": [[0.0061, 0.0, -0.0003], [0.0, 0.0061, 0.0002], [-0.0003, 0.0002, -1.2946]], "total_site_moment_bohr_magnetons": 0.0, "start_made_by": "the ideal lattice", "start_angstrom": {"symbols": ["Ti", "Ti", "Ti", "Ti", "Ti", "Ti", "Ti", "Ti", "Ti", "Ti", "Ti", "Ti", "Ti", "Ti", "Ti", "Ti", "Ti", "Ti", "Ti", "Ti", "Ti", "Ti", "Ti", "Ti"], "cell": [[5.87, 0.0, 0.0], [2.935, 5.083569, 0.0], [-1.4675, 0.847262, 13.911]], "positions": [[0.0, 0.0, 0.0], [7.3375, 4.236308, 2.3185], [1.4675, 2.541785, 0.0], [5.87, 1.694523, 2.3185], [2.935, 0.0, 0.0], [4.4025, 4.236308, 2.3185], [4.4025, 2.541785, 0.0], [2.935, 1.694523, 2.3185], [2.935, 5.083569, 4.637], [1.4675, 4.236308, 6.9555], [1.4675, 2.541785, 4.637], [-0.0, 1.694523, 6.9555], [5.87, 5.083569, 4.637], [4.4025, 4.236308, 6.9555], [4.4025, 2.541785, 4.637], [2.935, 1.694523, 6.9555], [2.935, 5.083569, 9.274], [1.4675, 4.236308, 11.5925], [1.4675, 2.541785, 9.274], [-0.0, 1.694523, 11.5925], [5.87, 5.083569, 9.274], [4.4025, 4.236308, 11.5925], [4.4025, 2.541785, 9.274], [2.935, 1.694523, 11.5925]]}, "relaxed_by_dft_angstrom": {"symbols": ["Ti", "Ti", "Ti", "Ti", "Ti", "Ti", "Ti", "Ti", "Ti", "Ti", "Ti", "Ti", "Ti", "Ti", "Ti", "Ti", "Ti", "Ti", "Ti", "Ti", "Ti", "Ti", "Ti", "Ti"], "cell": [[5.87, 0.0, 0.0], [2.935, 5.083569, 0.0], [-1.4675, 0.847262, 13.911]], "positions": [[0.000113, -6.5e-05, 0.008602], [7.337815, 4.236126, 2.331054], [1.467613, 2.541719, 0.008602], [5.870315, 1.694342, 2.331054], [2.935113, -6.5e-05, 0.008602], [4.402815, 4.236126, 2.331054], [4.402613, 2.541719, 0.008602], [2.935315, 1.694342, 2.331054], [2.935317, 5.083386, 4.650367], [1.467183, 4.236491, 6.942133], [1.467817, 2.541601, 4.650367], [-0.000317, 1.694707, 6.942133], [5.870317, 5.083386, 4.650367], [4.402183, 4.236491, 6.942133], [4.402817, 2.541601, 4.650367], [2.934683, 1.694707, 6.942133], [2.934685, 5.083751, 9.261446], [1.467387, 4.236373, 11.583898], [1.467185, 2.541966, 9.261446], [-0.000113, 1.694589, 11.583898], [5.869685, 5.083751, 9.261446], [4.402387, 4.236373, 11.583898], [4.402185, 2.541966, 9.261446], [2.934887, 1.694589, 11.583898]]}}, {"cell": "close-packed stack, one Li, with no fault", "k_mesh": [15, 15, 6], "energy_eV": -57804.59038025071, "stress_GPa": [[-0.2363, 0.0, -0.0], [0.0, -0.2363, -0.0], [-0.0, -0.0, 0.483]], "total_site_moment_bohr_magnetons": 0.0, "start_made_by": "the ideal lattice", "start_angstrom": {"symbols": ["Li", "Ti", "Ti", "Ti", "Ti", "Ti", "Ti", "Ti", "Ti", "Ti", "Ti", "Ti", "Ti", "Ti", "Ti", "Ti", "Ti", "Ti", "Ti", "Ti", "Ti", "Ti", "Ti", "Ti"], "cell": [[5.862, 0.0, 0.0], [2.931, 5.076641, 0.0], [0.0, 0.0, 13.89]], "positions": [[0.0, 0.0, 0.0], [7.3275, 4.230534, 2.315], [1.4655, 2.53832, 0.0], [5.862, 1.692214, 2.315], [2.931, 0.0, 0.0], [4.3965, 4.230534, 2.315], [4.3965, 2.53832, 0.0], [2.931, 1.692214, 2.315], [0.0, 0.0, 4.63], [7.3275, 4.230534, 6.945], [1.4655, 2.53832, 4.63], [5.862, 1.692214, 6.945], [2.931, 0.0, 4.63], [4.3965, 4.230534, 6.945], [4.3965, 2.53832, 4.63], [2.931, 1.692214, 6.945], [0.0, 0.0, 9.26], [7.3275, 4.230534, 11.575], [1.4655, 2.53832, 9.26], [5.862, 1.692214, 11.575], [2.931, 0.0, 9.26], [4.3965, 4.230534, 11.575], [4.3965, 2.53832, 9.26], [2.931, 1.692214, 11.575]]}, "relaxed_by_dft_angstrom": {"symbols": ["Li", "Ti", "Ti", "Ti", "Ti", "Ti", "Ti", "Ti", "Ti", "Ti", "Ti", "Ti", "Ti", "Ti", "Ti", "Ti", "Ti", "Ti", "Ti", "Ti", "Ti", "Ti", "Ti", "Ti"], "cell": [[5.862, 0.0, 0.0], [2.931, 5.076641, 0.0], [0.0, 0.0, 13.89]], "positions": [[0.0, -0.0, -0.0], [7.321497, 4.227068, 2.293451], [1.514089, 2.510268, -0.0], [5.862, 1.699145, 2.293451], [2.931, 0.056105, -0.0], [4.402503, 4.227068, 2.293451], [4.347911, 2.510268, -0.0], [2.931, 1.692214, 2.348915], [0.0, -0.0, 4.556569], [7.338175, 4.236698, 6.945], [1.459904, 2.541551, 4.628747], [5.862, 1.679887, 6.945], [2.931, -0.006462, 4.628747], [4.385825, 4.236698, 6.945], [4.402096, 2.541551, 4.628747], [2.931, 1.692214, 6.945], [0.0, -0.0, 9.333431], [7.321497, 4.227068, 11.596549], [1.459904, 2.541551, 9.261253], [5.862, 1.699145, 11.596549], [2.931, -0.006462, 9.261253], [4.402503, 4.227068, 11.596549], [4.402096, 2.541551, 9.261253], [2.931, 1.692214, 11.541085]]}}, {"cell": "close-packed stack, one Li in layer 1 from a fault", "k_mesh": [15, 15, 6], "energy_eV": -57803.910165722256, "stress_GPa": [[-0.1754, 0.0049, 0.0053], [0.0049, -0.1697, -0.003], [0.0053, -0.003, -0.9073]], "total_site_moment_bohr_magnetons": 0.0, "start_made_by": "the ideal lattice", "start_angstrom": {"symbols": ["Li", "Ti", "Ti", "Ti", "Ti", "Ti", "Ti", "Ti", "Ti", "Ti", "Ti", "Ti", "Ti", "Ti", "Ti", "Ti", "Ti", "Ti", "Ti", "Ti", "Ti", "Ti", "Ti", "Ti"], "cell": [[5.862, 0.0, 0.0], [2.931, 5.076641, 0.0], [-1.4655, 0.846107, 13.89]], "positions": [[0.0, 0.0, 0.0], [7.3275, 4.230534, 2.315], [1.4655, 2.53832, 0.0], [5.862, 1.692214, 2.315], [2.931, 0.0, 0.0], [4.3965, 4.230534, 2.315], [4.3965, 2.53832, 0.0], [2.931, 1.692214, 2.315], [2.931, 5.076641, 4.63], [1.4655, 4.230534, 6.945], [1.4655, 2.53832, 4.63], [-0.0, 1.692214, 6.945], [5.862, 5.076641, 4.63], [4.3965, 4.230534, 6.945], [4.3965, 2.53832, 4.63], [2.931, 1.692214, 6.945], [2.931, 5.076641, 9.26], [1.4655, 4.230534, 11.575], [1.4655, 2.53832, 9.26], [0.0, 1.692214, 11.575], [5.862, 5.076641, 9.26], [4.3965, 4.230534, 11.575], [4.3965, 2.53832, 9.26], [2.931, 1.692214, 11.575]]}, "relaxed_by_dft_angstrom": {"symbols": ["Li", "Ti", "Ti", "Ti", "Ti", "Ti", "Ti", "Ti", "Ti", "Ti", "Ti", "Ti", "Ti", "Ti", "Ti", "Ti", "Ti", "Ti", "Ti", "Ti", "Ti", "Ti", "Ti", "Ti"], "cell": [[5.862, 0.0, 0.0], [2.931, 5.076641, 0.0], [-1.4655, 0.846107, 13.89]], "positions": [[0.000893, -0.000515, -0.009913], [7.324558, 4.227568, 2.322632], [1.464639, 2.538818, 0.012279], [5.863098, 1.696244, 2.322632], [2.931851, 0.000406, 0.014976], [4.401097, 4.22788, 2.322237], [4.396574, 2.53738, 0.014976], [2.930456, 1.692528, 2.372764], [2.933003, 5.075485, 4.562169], [1.469816, 4.237035, 6.926415], [1.460798, 2.541035, 4.640612], [-0.003472, 1.685226, 6.926415], [5.861181, 5.070209, 4.644045], [4.392205, 4.233014, 6.932866], [4.401661, 2.542246, 4.644045], [2.934474, 1.690208, 6.946149], [2.922606, 5.081487, 9.262314], [1.46623, 4.178965, 11.556101], [1.465426, 2.538363, 9.265057], [0.045025, 1.717366, 11.556101], [5.869866, 5.081821, 9.275595], [4.393957, 4.232002, 11.548134], [4.395947, 2.528919, 9.275595], [2.884114, 1.719284, 11.565805]]}}, {"cell": "close-packed stack, one Li in layer 2 from a fault", "k_mesh": [15, 15, 6], "energy_eV": -57803.99860429366, "stress_GPa": [[-0.1683, 0.0051, 0.0045], [0.0051, -0.1625, -0.0026], [0.0045, -0.0026, -0.6385]], "total_site_moment_bohr_magnetons": 0.0, "start_made_by": "the ideal lattice", "start_angstrom": {"symbols": ["Ti", "Li", "Ti", "Ti", "Ti", "Ti", "Ti", "Ti", "Ti", "Ti", "Ti", "Ti", "Ti", "Ti", "Ti", "Ti", "Ti", "Ti", "Ti", "Ti", "Ti", "Ti", "Ti", "Ti"], "cell": [[5.862, 0.0, 0.0], [2.931, 5.076641, 0.0], [-1.4655, 0.846107, 13.89]], "positions": [[0.0, 0.0, 0.0], [7.3275, 4.230534, 2.315], [1.4655, 2.53832, 0.0], [5.862, 1.692214, 2.315], [2.931, 0.0, 0.0], [4.3965, 4.230534, 2.315], [4.3965, 2.53832, 0.0], [2.931, 1.692214, 2.315], [2.931, 5.076641, 4.63], [1.4655, 4.230534, 6.945], [1.4655, 2.53832, 4.63], [-0.0, 1.692214, 6.945], [5.862, 5.076641, 4.63], [4.3965, 4.230534, 6.945], [4.3965, 2.53832, 4.63], [2.931, 1.692214, 6.945], [2.931, 5.076641, 9.26], [1.4655, 4.230534, 11.575], [1.4655, 2.53832, 9.26], [0.0, 1.692214, 11.575], [5.862, 5.076641, 9.26], [4.3965, 4.230534, 11.575], [4.3965, 2.53832, 9.26], [2.931, 1.692214, 11.575]]}, "relaxed_by_dft_angstrom": {"symbols": ["Ti", "Li", "Ti", "Ti", "Ti", "Ti", "Ti", "Ti", "Ti", "Ti", "Ti", "Ti", "Ti", "Ti", "Ti", "Ti", "Ti", "Ti", "Ti", "Ti", "Ti", "Ti", "Ti", "Ti"], "cell": [[5.862, 0.0, 0.0], [2.931, 5.076641, 0.0], [-1.4655, 0.846107, 13.89]], "positions": [[0.045355, 0.025246, 0.024538], [7.327525, 4.230519, 2.316402], [1.466313, 2.486418, 0.024538], [5.809361, 1.722605, 2.329609], [2.886726, 0.025561, 0.026803], [4.396286, 4.170551, 2.330088], [4.395942, 2.538642, -0.011448], [2.98284, 1.72239, 2.330088], [2.936312, 5.080408, 4.618648], [1.465731, 4.230401, 6.855275], [1.464894, 2.531836, 4.618648], [0.005568, 1.688999, 6.934706], [5.856552, 5.079786, 4.616022], [4.395008, 4.237446, 6.932379], [4.396463, 2.538342, 4.679874], [2.924268, 1.69005, 6.932379], [2.926992, 5.075801, 9.24813], [1.458592, 4.234523, 11.571013], [1.464223, 2.542211, 9.24813], [-0.000744, 1.692643, 11.606189], [5.866284, 5.074168, 9.241305], [4.404017, 4.232486, 11.582147], [4.398423, 2.53721, 9.262394], [2.933068, 1.684728, 11.582147]]}}, {"cell": "close-packed stack, one Li in layer 3 from a fault", "k_mesh": [15, 15, 6], "energy_eV": -57803.92370178433, "stress_GPa": [[-0.1641, -0.0027, 0.0038], [-0.0027, -0.1672, -0.0022], [0.0038, -0.0022, -0.5829]], "total_site_moment_bohr_magnetons": 0.0, "start_made_by": "the ideal lattice", "start_angstrom": {"symbols": ["Ti", "Ti", "Ti", "Ti", "Ti", "Ti", "Ti", "Ti", "Li", "Ti", "Ti", "Ti", "Ti", "Ti", "Ti", "Ti", "Ti", "Ti", "Ti", "Ti", "Ti", "Ti", "Ti", "Ti"], "cell": [[5.862, 0.0, 0.0], [2.931, 5.076641, 0.0], [-1.4655, 0.846107, 13.89]], "positions": [[0.0, 0.0, 0.0], [7.3275, 4.230534, 2.315], [1.4655, 2.53832, 0.0], [5.862, 1.692214, 2.315], [2.931, 0.0, 0.0], [4.3965, 4.230534, 2.315], [4.3965, 2.53832, 0.0], [2.931, 1.692214, 2.315], [2.931, 5.076641, 4.63], [1.4655, 4.230534, 6.945], [1.4655, 2.53832, 4.63], [-0.0, 1.692214, 6.945], [5.862, 5.076641, 4.63], [4.3965, 4.230534, 6.945], [4.3965, 2.53832, 4.63], [2.931, 1.692214, 6.945], [2.931, 5.076641, 9.26], [1.4655, 4.230534, 11.575], [1.4655, 2.53832, 9.26], [0.0, 1.692214, 11.575], [5.862, 5.076641, 9.26], [4.3965, 4.230534, 11.575], [4.3965, 2.53832, 9.26], [2.931, 1.692214, 11.575]]}, "relaxed_by_dft_angstrom": {"symbols": ["Ti", "Ti", "Ti", "Ti", "Ti", "Ti", "Ti", "Ti", "Li", "Ti", "Ti", "Ti", "Ti", "Ti", "Ti", "Ti", "Ti", "Ti", "Ti", "Ti", "Ti", "Ti", "Ti", "Ti"], "cell": [[5.862, 0.0, 0.0], [2.931, 5.076641, 0.0], [-1.4655, 0.846107, 13.89]], "positions": [[-0.0016, 0.000924, 0.108676], [7.315779, 4.221731, 2.349171], [1.459563, 2.541748, -0.002401], [5.863763, 1.706766, 2.349171], [2.929976, -0.007255, 0.00404], [4.408111, 4.223831, 2.351725], [4.402271, 2.542834, 0.00404], [2.929546, 1.693053, 2.293591], [2.930216, 5.077094, 4.631375], [1.462166, 4.22725, 6.909036], [1.516225, 2.509034, 4.644885], [0.001177, 1.696743, 6.909036], [5.861747, 5.13558, 4.644446], [4.400195, 4.228401, 6.904714], [4.345331, 2.50907, 4.644446], [2.930208, 1.692671, 6.972473], [2.930397, 5.076989, 9.163667], [1.472136, 4.237986, 11.564913], [1.461685, 2.540523, 9.259541], [-0.003135, 1.682741, 11.564913], [5.864395, 5.072679, 9.249862], [4.390336, 4.234093, 11.537769], [4.401129, 2.538227, 9.249862], [2.934381, 1.690261, 11.59105]]}}], "run_times": ["r²SCAN lattice constants in the DFT code (2 atoms): 86 s on 16 vCPUs (Intel Xeon).", "r²SCAN equation of state in the DFT code (2 atoms): 23 s on 16 vCPUs (Intel Xeon).", "vibrations with the learned potential PET-MAD (96 atoms): 45 s on 16 vCPUs (AMD EPYC).", "search for sites, and vibrations, with the learned potential PET-MAD (96 atoms): 108 s on 16 vCPUs (AMD EPYC).", "r²SCAN relaxation, 4 runs (24 to 96 atoms): 23 to 257 s each on 16 vCPUs (AMD EPYC, Intel Xeon).", "r²SCAN relaxation, 4 runs (24 atoms): 325 to 612 s each on 60 vCPUs (AMD EPYC).", "search for states of lower symmetry with the learned potential PET-MAD (24 atoms): 22 s on 16 vCPUs (AMD EPYC)."]}